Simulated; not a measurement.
{"material": "amorphous SiO₂/largely crystalline HfO₂ with an oxide layer of 75% Ac and 25% Pb", "family": "dipole layers between amorphous silica and largely crystalline hafnia", "design": {"dopant": "Pb", "codopant": "Ac", "share": 75}, "added_cations_1e14_per_cm2": {"Ac": 5.44, "Pb": 1.81}, "method": "Learned potentials made this structure. NEP89 quenched the two films, and PET-MAD relaxed them, and then, with every mass set to 25 u, melted the middle of the stack at 5000 K, held it at 3200 K for 4.5 ps, cooled it to 1400 K in 9 ps and then to 100 K, and relaxed it. r²SCAN at 500 eV (PAW, Γ point, dipole correction) then relaxed it for up to 12 steps, towards 0.12 eV/Å. Atoms tagged 0 stayed where the potentials put them, and those tagged 2 moved as one body. The undoped stacks' and crystalline oxides' values were calculated beforehand in the DFT code, with the same PAW files. A threshold shift is the vacuum step of a blank, which is the same stack with a layer of HfO₂, less this stack's.", "check_against_measurements": "This method missed its check: for six elements, differences between mean shifts were 0.32 V off, where 0.25 was allowed and predicting no change gives 0.44. That supports a large change's direction, and not its size. The other quantities are unchecked. No measured shift was compared for Ac. No measured shift was compared for Pb.", "limits": "There is no silicon channel, gate metal or fixed charge, and the layer was put at the interface by hand. The potentials have no explicit long-range electrostatics. PET-MAD's energies favour large dipoles more than r²SCAN's do, so it probably exaggerates differences between layers. The slab's free faces can set its gap. The melt's height is fixed by an assumed volume for each oxide, which the added thickness mostly repeats.", "note": "This is one small glass. Its step scatters from glass to glass by 0.6 to 1.2 V, depending on the layer, so only the mean of many is a prediction. A state's shares are as the DFT code divides it among the atoms, and another division would give other shares.", "zero_of_the_shifts": "The blank only adds HfO₂ to HfO₂, which should shift nothing, yet its vacuum step lies 0.26 ± 0.05 V from that of the stack with no layer, for an unknown cause. So the zero of these shifts is unsure by about that much, and those from the blank were mostly more negative than the measured ones.", "threshold_shift_of_all_cells_V": {"mean": -0.815, "standard_error": 0.072, "cells": 127, "mean_from_the_stack_with_no_layer": -0.549}, "r2SCAN": {"vacuum_step_hafnia_less_silica_eV": -1.942, "slab_gap_eV": 3.373, "highest_filled_state_shares": {"O": 0.93, "Si": 0.02, "Hf": 0.0, "Ac": 0.04, "Pb": 0.0}, "lowest_empty_state_shares": {"O": 0.39, "Si": 0.0, "Hf": 0.6, "Ac": 0.0, "Pb": 0.0}, "threshold_shift_V": 0.915, "largest_force_left_eV_per_angstrom": 0.052, "dopants": {"Ac": {"effective_coordination_number": 5.63, "oxygen_bond_angstrom": 2.549, "share_of_its_oxygens_on_Si": 0.63, "share_of_its_oxygens_on_Hf": 0.41}, "Pb": {"effective_coordination_number": 3.1, "oxygen_bond_angstrom": 2.345, "share_of_its_oxygens_on_Si": 0.86, "share_of_its_oxygens_on_Hf": 0.14}}, "Si_O_Si_bridges": 39, "oxygens_on_one_Si": 18, "O_O_bonds": 0}, "structure_from_the_learned_potentials": {"cell_angstrom": [10.5, 10.5, 30.0], "elements": "O Si O Si O O O O O O Si O Si O O O O Si O Si O O O Si O O Si O O O O Si Si Si O O Si O Si O O O O O O O Si Si Si O Si O Si Si O Si O O O O Si O Si Si O O O O O O Si O O Hf O O O O O O O Hf O O Hf O O Hf Hf Hf Hf O O O O O Hf O O O O O Hf O Hf Hf Hf O Hf O Hf Hf O O O Hf O Hf Hf O O O O Hf O O O O O O Hf O O Hf O O Hf O O Hf Hf O O O Ac Ac O O Ac Ac O O O O Pb O Ac O O Pb Ac O O", "tags": "1000110001011011010110111001100111110001110011100010011110000100000001001121121222111222111222112121122121211221121121122122122221122211211222111111111111111111111", "positions_angstrom": [[1.151, 3.963, 9.42], [8.499, 0.38, 6.511], [6.005, 5.307, 8.103], [9.253, 5.872, 7.046], [1.791, 1.536, 13.286], [6.926, 3.824, 10.075], [2.183, 1.842, 8.292], [8.112, 10.235, 7.954], [0.698, 2.908, 6.371], [7.381, 4.379, 12.702], [9.8, 2.844, 7.218], [0.226, 6.356, 10.323], [0.982, 2.357, 9.322], [5.594, 0.103, 7.485], [9.072, 0.7, 15.104], [9.931, 0.6, 12.522], [1.512, 9.627, 7.96], [8.378, 4.264, 14.009], [10.091, 1.973, 8.555], [9.229, 6.96, 9.964], [4.388, 3.836, 9.917], [7.318, 10.379, 5.499], [6.443, 8.991, 9.456], [4.082, 4.731, 11.335], [9.096, 8.295, 10.866], [7.854, 5.862, 6.214], [1.434, 7.113, 6.197], [3.688, 7.65, 15.023], [2.86, 8.451, 9.902], [1.994, 0.681, 5.931], [9.397, 4.352, 7.584], [2.508, 7.559, 13.927], [1.026, 0.784, 12.129], [1.162, 5.049, 10.653], [1.442, 8.748, 14.291], [4.316, 10.0, 11.529], [5.011, 2.874, 6.296], [5.503, 6.865, 5.996], [4.252, 7.87, 6.004], [7.462, 3.929, 15.306], [3.187, 7.848, 12.465], [1.149, 1.607, 10.71], [9.069, 6.907, 8.309], [4.816, 9.271, 5.288], [5.66, 0.392, 15.389], [5.494, 5.617, 11.377], [7.008, 4.97, 11.242], [2.5, 8.381, 8.352], [2.096, 2.129, 6.687], [8.59, 2.023, 6.488], [3.012, 9.048, 11.407], [5.71, 4.23, 5.715], [5.738, 3.947, 8.979], [2.68, 3.1, 16.894], [9.341, 2.93, 13.732], [8.939, 1.34, 13.614], [8.111, 6.015, 10.732], [1.685, 7.072, 7.816], [0.053, 6.23, 6.078], [9.991, 10.393, 6.205], [1.025, 9.971, 6.43], [2.724, 5.518, 10.889], [6.66, 10.376, 8.666], [6.28, 5.552, 6.502], [3.852, 8.416, 7.47], [5.303, 1.534, 5.414], [3.381, 3.003, 6.262], [5.571, 2.79, 7.841], [1.128, 8.597, 5.602], [1.602, 9.812, 11.722], [5.718, 0.02, 5.861], [2.946, 6.941, 5.511], [1.363, 2.558, 20.52], [8.14, 9.651, 18.954], [6.417, 9.225, 22.892], [6.458, 0.979, 9.855], [1.617, 6.239, 13.843], [6.415, 3.979, 22.894], [9.341, 5.518, 14.198], [8.168, 3.652, 24.705], [8.167, 8.904, 24.706], [4.665, 5.093, 23.187], [1.124, 3.569, 17.122], [6.135, 5.575, 18.811], [10.053, 1.457, 20.556], [9.916, 9.227, 22.889], [1.174, 1.21, 24.652], [8.166, 10.342, 23.179], [1.025, 4.039, 19.118], [2.926, 1.271, 20.513], [6.301, 1.448, 20.619], [9.919, 1.252, 22.698], [4.668, 1.21, 24.652], [2.913, 3.98, 22.894], [9.543, 8.318, 19.65], [1.132, 0.074, 21.015], [4.667, 10.34, 23.18], [3.118, 2.697, 18.444], [1.164, 3.65, 24.712], [9.684, 2.992, 19.352], [4.46, 8.493, 17.531], [6.416, 6.503, 22.703], [2.916, 7.756, 24.284], [8.169, 5.764, 20.95], [2.916, 2.504, 24.279], [4.816, 3.904, 19.117], [9.916, 2.506, 24.28], [4.5, 2.525, 20.603], [0.952, 9.318, 19.183], [1.162, 8.904, 24.706], [1.166, 5.091, 23.187], [10.02, 6.56, 20.495], [8.176, 0.446, 20.914], [2.919, 1.257, 22.692], [7.894, 9.314, 17.06], [2.931, 6.376, 20.605], [4.662, 3.65, 24.708], [6.309, 6.551, 20.543], [7.45, 10.047, 15.282], [9.919, 3.976, 22.893], [8.159, 1.214, 24.65], [1.123, 5.241, 21.028], [1.172, 6.463, 24.656], [1.165, 10.343, 23.179], [4.422, 7.707, 20.416], [2.921, 6.506, 22.7], [2.915, 9.231, 22.897], [9.916, 6.502, 22.702], [8.168, 6.462, 24.658], [6.31, 0.273, 18.966], [4.858, 9.292, 19.275], [6.414, 1.253, 22.694], [4.667, 8.9, 24.706], [6.417, 7.754, 24.284], [10.148, 5.506, 18.825], [6.768, 8.338, 19.728], [9.916, 7.759, 24.281], [4.726, 5.229, 21.046], [1.44, 7.676, 20.252], [6.414, 2.505, 24.277], [8.168, 5.092, 23.185], [4.666, 6.46, 24.662], [2.95, 10.284, 19.102], [4.681, 0.034, 21.057], [9.957, 7.624, 13.222], [7.992, 4.063, 17.913], [7.822, 8.672, 13.888], [3.433, 4.292, 16.053], [6.837, 9.535, 11.636], [2.892, 9.88, 16.049], [1.239, 8.999, 17.352], [9.949, 0.259, 18.944], [3.891, 3.868, 12.676], [7.402, 1.012, 13.217], [4.203, 1.249, 9.977], [0.575, 4.333, 11.932], [5.283, 2.708, 15.002], [5.671, 3.327, 17.385], [2.97, 5.154, 19.027], [4.84, 6.502, 16.517], [1.456, 3.85, 13.976], [6.799, 3.136, 19.78], [2.937, 1.838, 15.919]]}, "structure_after_r2SCAN": {"cell_angstrom": [10.5, 10.5, 30.0], "elements": "O Si O Si O O O O O O Si O Si O O O O Si O Si O O O Si O O Si O O O O Si Si Si O O Si O Si O O O O O O O Si Si Si O Si O Si Si O Si O O O O Si O Si Si O O O O O O Si O O Hf O O O O O O O Hf O O Hf O O Hf Hf Hf Hf O O O O O Hf O O O O O Hf O Hf Hf Hf O Hf O Hf Hf O O O Hf O Hf Hf O O O O Hf O O O O O O Hf O O Hf O O Hf O O Hf Hf O O O Ac Ac O O Ac Ac O O O O Pb O Ac O O Pb Ac O O", "tags": "1000110001011011010110111001100111110001110011100010011110000100000001001121121222111222111222112121122121211221121121122122122221122211211222111111111111111111111", "positions_angstrom": [[1.162, 3.916, 9.445], [8.499, 0.38, 6.511], [6.005, 5.307, 8.103], [9.253, 5.872, 7.046], [1.818, 1.399, 13.23], [6.949, 3.802, 10.045], [2.183, 1.842, 8.292], [8.112, 10.235, 7.954], [0.698, 2.908, 6.371], [7.475, 4.287, 12.655], [9.8, 2.844, 7.218], [0.25, 6.315, 10.336], [0.983, 2.316, 9.329], [5.594, 0.103, 7.485], [9.152, 0.605, 15.093], [9.943, 0.45, 12.496], [1.512, 9.627, 7.96], [8.521, 4.171, 13.925], [10.091, 1.973, 8.555], [9.258, 6.932, 9.956], [4.397, 3.815, 9.901], [7.318, 10.379, 5.499], [6.416, 8.978, 9.416], [4.108, 4.664, 11.334], [9.135, 8.277, 10.827], [7.854, 5.862, 6.214], [1.434, 7.113, 6.197], [3.955, 7.511, 14.816], [2.927, 8.447, 9.87], [1.994, 0.681, 5.931], [9.397, 4.352, 7.584], [2.701, 7.412, 13.81], [1.035, 0.657, 12.085], [1.171, 4.99, 10.682], [1.679, 8.621, 14.192], [4.323, 9.993, 11.569], [5.011, 2.874, 6.296], [5.503, 6.865, 5.996], [4.252, 7.87, 6.004], [7.618, 3.815, 15.224], [3.308, 7.713, 12.32], [1.136, 1.494, 10.676], [9.069, 6.907, 8.309], [4.816, 9.271, 5.288], [5.722, 0.152, 15.315], [5.527, 5.542, 11.409], [7.049, 4.925, 11.227], [2.5, 8.381, 8.352], [2.096, 2.129, 6.687], [8.59, 2.023, 6.488], [3.065, 8.994, 11.389], [5.71, 4.23, 5.715], [5.738, 3.947, 8.979], [2.927, 2.986, 16.754], [9.458, 2.818, 13.658], [9.016, 1.243, 13.605], [8.132, 5.998, 10.734], [1.685, 7.072, 7.816], [0.053, 6.23, 6.078], [9.991, 10.393, 6.205], [1.025, 9.971, 6.43], [2.74, 5.44, 10.914], [6.66, 10.376, 8.666], [6.28, 5.552, 6.502], [3.852, 8.416, 7.47], [5.303, 1.534, 5.414], [3.381, 3.003, 6.262], [5.571, 2.79, 7.841], [1.128, 8.597, 5.602], [1.61, 9.68, 11.686], [5.718, 0.02, 5.861], [2.946, 6.941, 5.511], [1.585, 2.44, 20.333], [8.377, 9.525, 18.763], [6.652, 9.146, 22.663], [6.475, 0.973, 9.857], [1.802, 6.105, 13.763], [6.649, 3.899, 22.664], [9.469, 5.422, 14.153], [8.402, 3.573, 24.475], [8.402, 8.824, 24.476], [4.9, 5.013, 22.958], [1.353, 3.427, 16.94], [6.34, 5.48, 18.599], [10.293, 1.329, 20.32], [10.15, 9.147, 22.66], [1.408, 1.13, 24.423], [8.4, 10.262, 22.95], [1.258, 3.912, 18.931], [3.166, 1.175, 20.242], [6.539, 1.341, 20.385], [10.154, 1.172, 22.468], [4.902, 1.13, 24.422], [3.148, 3.9, 22.665], [9.777, 8.188, 19.42], [1.383, -0.03, 20.797], [4.902, 10.261, 22.95], [3.305, 2.567, 18.319], [1.399, 3.571, 24.483], [9.928, 2.872, 19.146], [4.753, 8.295, 17.353], [6.651, 6.423, 22.473], [3.15, 7.677, 24.054], [8.403, 5.66, 20.731], [3.15, 2.424, 24.05], [5.053, 3.789, 18.915], [10.151, 2.426, 24.051], [4.746, 2.408, 20.402], [1.187, 9.183, 18.948], [1.396, 8.824, 24.477], [1.401, 5.011, 22.957], [10.26, 6.452, 20.261], [8.416, 0.331, 20.715], [3.153, 1.177, 22.462], [8.072, 9.08, 16.92], [3.167, 6.277, 20.37], [4.897, 3.571, 24.478], [6.538, 6.447, 20.316], [7.544, 9.894, 15.2], [10.154, 3.896, 22.664], [8.394, 1.134, 24.42], [1.36, 5.13, 20.82], [1.407, 6.383, 24.426], [1.4, 10.263, 22.949], [4.656, 7.602, 20.206], [3.155, 6.427, 22.47], [3.149, 9.151, 22.668], [10.15, 6.422, 22.473], [8.403, 6.382, 24.428], [6.559, 0.165, 18.743], [5.102, 9.17, 19.042], [6.649, 1.173, 22.464], [4.902, 8.82, 24.476], [6.652, 7.674, 24.055], [10.394, 5.394, 18.615], [7.008, 8.239, 19.567], [10.151, 7.679, 24.052], [4.956, 5.133, 20.847], [1.664, 7.557, 20.052], [6.649, 2.425, 24.048], [8.403, 5.012, 22.955], [4.901, 6.38, 24.432], [3.196, 10.172, 18.848], [4.907, -0.068, 20.836], [10.142, 7.53, 13.16], [8.223, 4.013, 17.714], [7.916, 8.564, 13.81], [3.688, 4.211, 15.984], [6.942, 9.476, 11.598], [3.185, 9.758, 15.856], [1.485, 8.762, 17.172], [10.183, 0.135, 18.712], [3.959, 3.73, 12.63], [7.45, 0.978, 13.263], [4.228, 1.201, 10.006], [0.562, 4.28, 11.947], [5.477, 2.555, 14.8], [5.879, 3.126, 17.259], [3.196, 5.039, 18.83], [5.126, 6.338, 16.231], [1.566, 3.719, 13.972], [7.042, 3.045, 19.62], [3.183, 1.753, 15.757]]}, "run_times": ["melt and quench of 2 cells with the learned potential PET-MAD, 64 runs (163 atoms): 2,033 to 6,212 s each on 4 vCPUs (AMD EPYC, Intel Xeon).", "r²SCAN relaxation, 128 runs (163 atoms): 341 to 1,994 s each on 16 vCPUs (AMD EPYC, Intel Xeon).", "HSE06 single point, 4 runs (163 atoms): 802 to 1,280 s each on 16 vCPUs (AMD EPYC, Intel Xeon)."]}